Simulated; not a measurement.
{"formula": "KRhTeO6", "space_group": "P312", "property": "magnetic ground state among collinear orders", "method": {"name": "r²SCAN", "program": "dft", "known_error": "On insulators without a U in our tests, it told rightly whether a magnet has a net moment or is an antiferromagnet in 124 of 135, missed measured ordered moments by 0.4 μB on average, and gave an order to 9 of 22 that really have none. Its competing phases and elements may have used any of our builds. Put on one zero, their energies agreed within 0.13 meV per atom in nine of ten, but about one magnetic run in fifty ended in another state."}, "notes": ["The moments are spins alone, and a site's is that within a sphere whose radius is about 0.4 of its atom's shortest bond. That holds only a third to three quarters of a 4d or 5d ion's spin.", "The values with spin–orbit coupling rest on a further run, with no atom moved and the spins started along c. All the others leave it out.", "The magnetic orders were compared without spin–orbit coupling, which is strong on Rh, and can change which is lowest.", "The nearest spins form triangles, whose three spins can't all be opposed. So a non-collinear order, which this search leaves out, may be lower."], "caution": "Some of these results are doubtful; see the notes after them.", "structure": {"cell": {"a": 5.191, "c": 5.985}, "sites": [["K", "1a", 0, 0, 0], ["Rh", "1d", "1/3", "2/3", 0.5], ["Te", "1f", "2/3", "1/3", 0.5], ["O", "6l", 0.3876, 0.0019, 0.3164]], "relaxed_in": "r²SCAN", "starting_structure": "a calculated one from the Alexandria database"}, "values": {"magnetic_order": "antiferromagnetic", "kind_of_order_is_decided_in_this_method": false, "net_moment_μB_per_formula_unit": 0.0, "site_moments_μB": {"Rh": [0.87, -0.87], "O": [0.12, -0.12]}, "with_spin_orbit": {"sizes_of_spin_moments_μB": {"Rh": 0.86}}, "without_it_on_the_same_k_points": {"sizes_of_spin_moments_μB": {"Rh": 0.87}}, "list_of_orders": [{"order": "spins opposed in none of the Rh–Rh pairs at 5.19 Å and all at 5.99 Å", "energy_meV_per_magnetic_atom": -0.3}, {"order": "parallel spins", "energy_meV_per_magnetic_atom": 0}, {"order": "the ground state's order (spins opposed in 2/3 of the Rh–Rh pairs at 5.19 Å and none at 5.99 Å)", "energy_meV_per_magnetic_atom": 0.2}, {"order": "spins opposed in 2/3 of the Rh–Rh pairs at 5.19 Å and all at 5.99 Å", "energy_meV_per_magnetic_atom": 0.4}]}, "ground_state": {"method": "r²SCAN", "program": "dft", "energy_above_hull_meV_per_atom": 48}, "notes_on_the_results": {"notes": ["By their coarse meshes of k-points, the list's energies can be several meV off.", "The lowest orders that were compared lie within 1 meV per magnetic atom of each other, so in this method the crystal would order only below about 10 K, if at all, unless other pairs of spins couple more strongly.", "The magnetic order is undecided, since the lowest states are too close to rank with confidence. One of them has a net moment of 2.0 μB per formula unit, and the values are for another. Spins are opposed in 2/3 of the Rh–Rh pairs at 5.19 Å and in none at 5.99 Å. The spins form alternating (100) layers, 4.5 Å apart.", "This is the lowest state found from five collinear starts. The list's distances and energies, per Rh, are from rougher runs with fewer k-points, on the structure relaxed from parallel spins. With the two compared states relaxed and with the full k-points, this state lies 0.7 meV per Rh below parallel spins. The order that is lowest in the list has no final run to set against this one, so the pattern of the opposed spins is in doubt. The gap depends on the order: in r²SCAN and on the same k-points, another state, with a net moment of 2.0 μB per formula unit, has a gap that is 0.10 eV narrower. In the rougher runs, an opposed order at +0.4 meV per Rh has a gap in r²SCAN that is 0.16 eV wider than parallel spins'. The list leaves out the state without moments, which lies at +357.", "Without a U, the gap in r²SCAN of a compound with moments on an open d shell can be several times too narrow."]}}